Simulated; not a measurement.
{"formula": "Ca2Co7", "space_group": "R-3m", "property": "magnetic ground state among collinear orders", "method": {"name": "r²SCAN", "program": "dft", "known_error": "On metals of V to Ni other than oxides and halides in our tests, it told rightly whether a magnet has a net moment or is an antiferromagnet in 82 of 96, made strong magnets' net moments 14% too large on average, and gave moments to 13 of 22 that have no magnetic order. Its competing phases and elements may have used any of our builds. Put on one zero, their energies agreed within 0.13 meV per atom in nine of ten, but about one magnetic run in fifty ended in another state."}, "notes": ["The moments are spins alone, and a site's is that within a sphere whose radius is about 0.4 of its atom's shortest bond.", "A label such as Ca1 counts that element's sites, in the structure's order.", "Moments that are too large can reverse the polarisation's sign, as they do in iron.", "r²SCAN puts the magnetic metals Cr, Fe and Co too low in energy beside many of their compounds, so one that has been made can seem unstable, most of all where that element is among its competing phases.", "In our tests r²SCAN made most magnetic metals' net moments too large, a few by over half. A weak moment can be several times too large, and even a large one may not be real."], "caution": "Some of these results are doubtful; see the notes after them.", "structure": {"cell": {"a": 5.093, "c": 35.105}, "sites": [["Ca", "6c", 0, 0, 0.35], ["Ca", "6c", 0, 0, 0.4479], ["Co", "3a", 0, 0, 0], ["Co", "6c", 0, 0, 0.1125], ["Co", "6c", 0, 0, 0.222], ["Co", "9d", 0.5, 0, 0.5], ["Co", "18h", 0.164, 0.836, 0.9418]], "relaxed_in": "r²SCAN", "starting_structure": "a guess, made by putting other elements into another crystal's structure, and relaxing or resizing it with learned potentials"}, "values": {"magnetic_order": "ferromagnetic", "kind_of_order_is_decided_in_this_method": true, "net_moment_μB_per_formula_unit": 11.49, "magnetisation_T": 1.02, "site_moments_μB": {"Ca1": -0.2, "Ca2": -0.14, "Co1": 1.86, "Co2": 2.01, "Co3": 1.98, "Co4": 1.91, "Co5": 1.84}, "spin_polarisation_at_fermi_level_percent": -44, "list_of_orders": [{"order": "parallel spins", "energy_meV_per_magnetic_atom": 0}, {"order": "spins opposed in none of the Co3–Co5 pairs at 2.39 Å, none of the Co2–Co5 pairs at 2.39 Å and all of the Co2–Co4 pairs at 2.40 Å", "energy_meV_per_magnetic_atom": 137}, {"order": "spins opposed in all of the Co3–Co5 pairs at 2.39 Å, all of the Co2–Co5 pairs at 2.39 Å and none of the Co2–Co4 pairs at 2.40 Å", "energy_meV_per_magnetic_atom": 166}]}, "ground_state": {"method": "r²SCAN", "program": "dft", "energy_above_hull_meV_per_atom": 104}, "notes_on_the_results": {"notes": ["By their coarse meshes of k-points, the list's energies can be several meV off.", "The polarisation is averaged over about 0.1 eV, and is negative since it favours the minority spin.", "This is the lowest state found from 19 collinear starts. The list's distances and energies, per Co, are from rougher runs with fewer k-points, on the structure relaxed from parallel spins. With the two compared states relaxed and with the full k-points, the best other state lies 114 meV per Co higher. The list leaves out further states, from +173 up."]}}